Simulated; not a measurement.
{"molecule": "InMe(hfac)", "what": "The cross section and rate for the ionisation of (hexafluoroacetylacetonato)(methyl)indium by electrons, with its polarisability, in the gas", "formula": "C6H4F6InO2", "ligands": {"Me": "methyl", "hfac": "hexafluoroacetylacetonato"}, "about": "Each species is calculated as one molecule in vacuum, in its lowest form found. Molecules are chosen to fill series, and some have never been made.", "series": ["The ions of MMe(hfac), in the gas", "The ions of InMeX, in the gas", "The ions of InMeₙ(hfac), in the gas"], "method": {"structure": "The lowest form found of the neutral, a doublet, from starts that the learned potential OrbMol-v2 proposed. It was relaxed in ωB97X-D3(BJ), in PySCF.", "cross_section": "The binary-encounter-Bethe (BEB) model of Kim and Rudd (Phys. Rev. A 50, 3954), a formula with no fitted constant, on the binding and kinetic energies of Hartree–Fock orbitals from PySCF 2.15.1. Those are in def2-TZVP. The level with the largest share (99%) of the orbital that ωB97X-D3(BJ)'s ion lacks is moved to ωB97M-V's vertical ionisation energy, as is any that lies above that, and the others keep Hartree–Fock's energies, which are often too deep. The rates depend strongly on those levels, so they're rougher than the peak. It's the total over all the ions that a collision gives, but leaves out excitation followed by autoionisation. Orbitals of like energies are listed together. Atoms beyond Ne have that basis uncontracted, and SBKJC core potentials, after Huo and Kim (Chem. Phys. Lett. 319, 576). Ionisation from those cores is left out.", "on_G₀W₀'s_levels": "The same sum, on ωB97X-D3(BJ)'s orbitals in that basis, with their binding energies from PySCF's G₀W₀ (density-fitted, by analytic continuation), and with no level moved. Each estimates a band of the photoelectron spectrum, without spin–orbit coupling, though beyond about 20 eV a real band often breaks up into satellites. Levels that DFT puts deeper than 40 eV only keep DFT's energies, and are marked so. A level's make-up is Löwdin's, in the free atoms' orbitals. Each spin has levels of its own, which only roughly stand for the ion's multiplets.", "dipole_and_polarisability": "ωB97M-V without its VV10 term, in PySCF, with all electrons in x2c-TZVPPall and diffuse functions. The polarisability is the electronic part alone, from the dipole in small static fields."}, "checks_against_measurements": ["On 13 measured peak cross sections of main-group molecules (etchants, CO2 and halides of Si, Ga, Ge and Sn), BEB on Hartree–Fock's levels is off by a mean of 1.54 Å² (20.6%), and it misses the limits that were set beforehand (20% in values, 50% in their differences, and 85% of those with the right sign). Its mean signed error is -9.8%, and its largest is 3.71 Å². Its differences between related molecules are 38% off, and 10 of the 11 that are clearly not zero have the right sign. On those 13, BEB on G₀W₀'s levels is off by 22.7%, and misses the limits too. On 7 more (alcohols, oxides of nitrogen and C2H2), which are too few to judge, the two are off by 12.5% and 20.6%, or 16.1% and 19.5% with a rough value for SiMe4.", "The rates, and the cross sections away from the peak, aren't checked.", "On 240 measured photoelectron bands up to 20 eV, of 50 small closed-shell molecules with no metal (matched in order), G₀W₀ is off by a mean of 0.24 eV (1.6%) and at most 1.0 eV, which passes the limit of 3% that was set beforehand. On 58 measured first bands of closed shells, many with heavy atoms, G₀W₀ is off by a mean of 0.15 eV (1.3%) and at most 0.5 eV, which passes the limit of 3% that was set beforehand. Radicals' aren't checked.", "On 16 measured polarisabilities (of hydrides, halides, three metallocenes and OsO4), ωB97M-V is off by a mean of 0.31 Å³ (3.6%), which passes the limit of 6% that was set beforehand, as do its trends. It had no case like this one, so this counts as unchecked."], "vertical_ionisation_energy_eV": {"ωB97M-V": 7.87, "PBE0-D3(BJ)": 7.82, "r²SCAN-D4": 7.84, "B2GP-PLYP-D3(BJ)": 7.85}, "Hartree–Fock_orbitals_[binding_eV,kinetic_eV,electrons]": [[8.4, 25.1, 1, "moved to the ionisation energy"], [10.5, 38.8, 2], [10.8, 30.5, 1], [12.3, 34.3, 1], [13.0, 67.8, 2], [14.6, 57.4, 2], [15.2, 26.9, 4], [15.8, 54.3, 2], [16.8, 57.5, 2], [16.9, 49.6, 2], [17.2, 70.8, 2], [18.2, 93.2, 5], [18.6, 86.8, 7], [18.8, 68.7, 3], [19.1, 70.8, 1], [19.8, 82.3, 8], [21.1, 59.7, 2], [21.4, 66.2, 2], [22.9, 75.0, 8], [23.9, 60.6, 2], [24.7, 37.7, 1], [24.9, 68.3, 2], [25.2, 41.4, 1], [27.2, 70.1, 2], [28.0, 97.1, 2], [28.2, 119.9, 8], [28.8, 87.4, 2], [30.3, 50.3, 2], [39.0, 70.8, 4], [44.9, 105.1, 8], [47.5, 91.1, 4], [97.6, 89.6, 6], [144.9, 59.7, 2], [308.0, 436.0, 8], [313.8, 436.5, 4], [560.5, 794.4, 4], [717.2, 1013.4, 12]], "BEB_cross_section_Å²": {"8 eV": 0.017, "10 eV": 0.295, "12 eV": 0.766, "15 eV": 1.75, "20 eV": 4.34, "30 eV": 10.4, "50 eV": 17.5, "70 eV": 20.3, "100 eV": 21.3, "200 eV": 19.0, "500 eV": 12.3, "1000 eV": 7.81}, "its_peak": {"eV": 103, "Å²": 21.3}, "BEB_rate_coefficient_for_Maxwellian_electrons_m³_per_s": {"kT = 2 eV": {"value": 4.3e-16, "with_the_methods'_highest_and_lowest_ionisation_energies": [4.3e-16, 4.4e-16]}, "kT = 3 eV": {"value": 2.9e-15, "with_the_methods'_highest_and_lowest_ionisation_energies": [2.9e-15, 2.9e-15]}, "kT = 5 eV": {"value": 1.8e-14, "with_the_methods'_highest_and_lowest_ionisation_energies": [1.8e-14, 1.8e-14]}, "kT = 10 eV": {"value": 1.1e-13, "with_the_methods'_highest_and_lowest_ionisation_energies": [1.1e-13, 1.1e-13]}}, "on_G₀W₀'s_levels": {"G₀W₀_levels_[binding_eV,kinetic_eV,electrons,make-up]": [[8.0, 28.8, 1, "33% In 5s, 28% In 5p"], [10.0, 44.2, 2, "56% C 2p, 37% O 2p"], [10.6, 36.8, 1, "50% C 2p"], [11.0, 70.4, 2, "64% O 2p, 20% C 2p"], [11.4, 44.5, 1, "45% C 2p, 27% O 2p"], [12.7, 55.5, 2, "46% O 2p, 22% C 2p"], [14.2, 31.9, 1, "53% C 2p, 32% H 1s"], [14.2, 35.3, 1, "50% C 2p, 29% H 1s"], [14.2, 57.2, 2, "47% O 2p, 28% C 2p"], [14.3, 27.2, 2, "58% C 2p, 37% H 1s"], [15.0, 74.9, 5, "56% F 2p"], [15.3, 78.3, 1, "66% F 2p"], [15.5, 96.0, 4, "99% F 2p"], [16.0, 67.9, 2, "54% F 2p, 25% C 2p"], [16.1, 87.5, 6, "88% F 2p"], [16.8, 69.0, 4, "62% F 2p"], [17.1, 66.0, 2, "44% O 2p, 23% C 2p"], [17.1, 75.6, 1, "80% F 2p"], [17.1, 81.8, 5, "89% F 2p"], [18.5, 56.2, 2, "39% O 2p"], [18.6, 62.7, 2, "38% C 2p, 36% F 2p"], [20.5, 76.2, 8, "71% F 2p"], [21.1, 60.5, 2, "42% F 2p, 38% C 2p"], [22.1, 44.4, 2, "44% C 2s, 35% H 1s"], [22.1, 71.2, 2, "46% F 2p, 26% C 2p"], [23.9, 73.0, 2, "35% F 2p, 22% C 2s"], [24.6, 104.0, 3, "69% In 4d"], [24.6, 118.5, 7, "97% In 4d"], [25.0, 80.5, 2, "34% In 4d"], [25.7, 51.2, 2, "47% C 2s, 30% C 2p"], [32.8, 71.6, 4, "56% O 2s"], [38.5, 105.4, 8, "82% F 2s"], [41.0, 89.4, 4, "68% F 2s, 20% C 2s"], [85.3, 89.8, 6, "100% In 4p", "DFT's"], [128.4, 60.5, 2, "99% In 4s", "DFT's"], [281.7, 435.5, 8, "99% C 1s", "DFT's"], [286.9, 435.9, 4, "100% C 1s", "DFT's"], [524.0, 793.8, 4, "100% O 1s", "DFT's"], [675.2, 1012.8, 12, "100% F 1s", "DFT's"]], "BEB_cross_section_Å²": {"10 eV": 0.242, "12 eV": 0.845, "15 eV": 2.14, "20 eV": 5.99, "30 eV": 13.5, "50 eV": 21.5, "70 eV": 24.4, "100 eV": 25.4, "200 eV": 22.3, "500 eV": 14.3, "1000 eV": 9.03}, "its_peak": {"eV": 98, "Å²": 25.4}, "BEB_rate_coefficient_for_Maxwellian_electrons_m³_per_s": {"kT = 2 eV": 4.8e-16, "kT = 3 eV": 3.5e-15, "kT = 5 eV": 2.3e-14, "kT = 10 eV": 1.4e-13}, "agreement": "Its first level, at 8.04 eV, is 2% above ωB97M-V's vertical ionisation energy. Its peak is 19% above that on Hartree–Fock's levels, and its rate at kT = 3 eV is 22% above theirs."}, "in_ωB97M-V": {"dipole_moment_D": 1.83, "mean_polarisability_Å³": 19.4}, "atoms_in_ωB97X-D3(BJ)_Å": "In 0.000 0.000 0.000; C 1.156 1.537 1.017; H 0.520 2.375 1.330; H 1.626 1.066 1.893; H 1.927 1.884 0.313; F 0.790 -4.615 1.386; C 1.924 -3.951 1.114; F 2.777 -4.811 0.534; F 2.465 -3.553 2.275; C 1.612 -2.719 0.228; O 0.868 -1.883 0.797; C 2.166 -2.666 -1.059; C 1.962 -1.580 -1.923; C 2.648 -1.604 -3.312; F 1.732 -1.452 -4.278; F 3.312 -2.747 -3.547; F 3.525 -0.592 -3.403; O 1.288 -0.538 -1.728; H 2.789 -3.490 -1.395", "run_times": ["ωB97X-D3(BJ) relaxations of a neutral species, with its vibrations, and its single points in four functionals and with spin–orbit coupling, and its ions at that structure, its Hartree–Fock orbitals and its dipole in small fields, in PySCF (19 atoms): 3,350 s on 16 vCPUs (AMD EPYC).", "ωB97X-D3(BJ) single points of a neutral and its cation, with the neutral's Hartree–Fock orbitals and G0W0 levels, in PySCF (19 atoms): 1,102 s on 16 vCPUs (AMD EPYC)."]}